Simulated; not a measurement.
{"formula": "BaSrAuGe2Si", "space_group": "Fmmm", "property": "orbital make-up of the electronic states", "method": {"name": "r²SCAN, with Löwdin's projections of the states", "program": "our DFT code", "known_error": "In our tests on 61 crystals, our DFT code and VASP agreed within 0.05 eV on a centre and 1 point on a share nine times in ten, but another choice of orbitals often changes a share by 10 to 60% of itself, and typically moves a centre by 0.1 eV, or by 0.3 for an early metal's d and 0.7 for a metal's p."}, "notes": ["Our DFT code projects the states on free atoms' orbitals, made orthogonal by Löwdin's method, and our own script averages over energy, so counts and shares are approximate.", "A shell's centre is the mean energy of the middle 80% of its filled states, over all its element's atoms, and its marks are the means around their 10% and 90% points. Its count includes its share of the bonds, so a formally empty shell has one too.", "Energies are from the Fermi level, and states are counted down to −12 eV, or −17 for Ba 5p, Ge 4s, Ge 4p and Si 3p. A shell may have gaps between its marks, so its centre is a mean and needn't be a level. Weight in a distant band can pull a mark far out, and the centre too.", "Densities of states are of both spins, and are converged to about 5%, except beside narrow peaks and in dips. Those at the Fermi level are averaged over about 0.1 eV, so beside a steep edge they take in its tail.", "The rest of the states lies in shells that aren't named, such as most elements' outer s, or in no orbital, as between the atoms. Most metals' empty p shells aren't projected on, so their neighbours' counts and shares take in part of that weight.", "The empty d shells of Ba and Sr are projected on for the shares, and not for the counts.", "The d shells of Ba and Sr are wide enough to take in part of the neighbours' states, so their weight at the Fermi level can be too high.", "These states are calculated without spin–orbit coupling, which would split Au 5d and Ba 5p."], "structure": {"cell": {"a": 8.629, "b": 9.68, "c": 14.914}, "sites": [["Ba", "8h", 0, 0.2498, 0], ["Sr", "8f", 0.25, 0.25, 0.25], ["Au", "8i", 0, 0, 0.1744], ["Ge", "16n", 0.2454, 0, 0.415], ["Si", "8i", 0, 0, 0.3352]], "relaxed_in": "r²SCAN", "starting_structure": "a calculated one from the Open Quantum Materials Database"}, "values": {"filled_shells": {"Ba 5p": {"electrons_per_atom": 6.0, "centre_eV": -13.58, "lower_mark_eV": -13.8, "upper_mark_eV": -12.5}, "Au 5d": {"electrons_per_atom": 9.7, "centre_eV": -5.15, "lower_mark_eV": -6.2, "upper_mark_eV": -4.0}, "Ge 4s": {"electrons_per_atom": 1.5, "centre_eV": -8.71, "lower_mark_eV": -10.8, "upper_mark_eV": -3.6}, "Ge 4p": {"electrons_per_atom": 3.4, "centre_eV": -2.73, "lower_mark_eV": -7.2, "upper_mark_eV": -0.7}, "Si 3p": {"electrons_per_atom": 3.3, "centre_eV": -3.02, "lower_mark_eV": -7.6, "upper_mark_eV": -0.7}}, "states_at_the_fermi_level_per_eV_per_atom": 0.15, "mean_states_per_eV_per_atom_in_ranges_from_the_fermi_level": {"−1.5 to 0 eV": 0.39, "−0.3 to 0 eV": 0.27, "0 to 0.3 eV": 0.14, "0 to 1.5 eV": 0.35}, "shares_at_the_fermi_level_percent": {"Ge 4p": 33, "Sr 4d": 21, "Ba 5d": 19, "Si 3p": 14, "Au 5d": 3, "the rest": 8}, "states_at_the_fermi_level_per_eV_per_atom_of_its_element": {"Ba 5d": 0.17, "Sr 4d": 0.19, "Au 5d": 0.029, "Ge 4s": 0.002, "Ge 4p": 0.15, "Si 3p": 0.13}}, "ground_state": {"method": "r²SCAN", "program": "our DFT code", "energy_above_hull_meV_per_atom": 8, "magnetic_order": "none"}, "notes_on_the_results": {"notes": ["Within 1.5 eV of the Fermi level the density of states, per eV and atom and averaged over about 0.1 eV, is highest (0.72) at the lower end of that range. Within 1.5 eV of the Fermi level it is lowest (0.13) at +0.10 eV."]}, "run_times": {"this_property": ["Our DFT code, r²SCAN single point with density of states, 2 runs (12 atoms, 6×6×6 k-mesh, 11×11×11 k-mesh for the density of states): 25 to 35 s each on 16 vCPUs (AMD EPYC).", "Of these, the runs added for the analysis of the shells (methods run: r²SCAN) used 6.7 vCPU-minutes.", "Of these, the runs added for the analysis of the Fermi level (methods run: r²SCAN) used 9.3 vCPU-minutes.", "A calculation may also rest on runs that weren't added for it."]}}